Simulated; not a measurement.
{"formula": "Cs3CeY2Te6", "space_group": "C2/m", "property": "orbital make-up of the electronic states", "method": {"name": "r²SCAN+rVV10, with Löwdin's projections of the states", "program": "our DFT code", "known_error": "In our tests on 61 crystals, our DFT code and VASP agreed within 0.05 eV on a centre and 1 point on a share nine times in ten, but another choice of orbitals often changes a share by 10 to 60% of itself, and typically moves a centre by 0.1 eV, or by 0.3 for an early metal's d and 0.7 for a metal's p."}, "notes": ["Our DFT code projects the states on free atoms' orbitals, made orthogonal by Löwdin's method, and our own script averages over energy, so counts and shares are approximate.", "A shell's centre is the mean energy of the middle 80% of its filled states, over all its element's atoms, and its marks are the means around their 10% and 90% points. Its count includes its share of the bonds, so a formally empty shell has one too.", "Energies are from the valence-band top, and states are counted down to −12 eV, or −17 for Cs 5p, Ce 5d, Y 4d, Te 5s and Te 5p. A shell may have gaps between its marks, so its centre is a mean and needn't be a level. Weight in a distant band can pull a mark far out, and the centre too.", "The shares of the highest filled and the lowest empty state are means over any states that are degenerate with them. Those within 0.3 eV can differ, since a flatter band nearby can outweigh that state.", "The rest of the states lies in shells that aren't named, such as most elements' outer s, or in no orbital, as between the atoms. Most metals' empty p shells aren't projected on, so their neighbours' counts and shares take in part of that weight.", "The empty d shell of Cs isn't projected on, so the other atoms' shares take in part of that weight.", "The d shells of Ce and Y are wide enough to take in part of the neighbours' states, so their weight in the filled states can be too high.", "These states are calculated without spin–orbit coupling, which would split Ce 4f, Cs 5p and Te 5p.", "The remaining notes are on the crystal's structure and ground state.", "r²SCAN leaves the 4f electron of trivalent Ce at the Fermi level, which can make an insulator a metal. A partly filled 4f shell has several states in r²SCAN, and a calculation can end in one that is up to 0.1 eV per atom above the lowest.", "r²SCAN+rVV10 can choose the wrong magnetic order, or give one to a crystal that really has none."], "caution": "The crystal's structure or ground state is in some doubt; see the notes after the results.", "structure": {"cell": {"a": 7.907, "b": 13.695, "c": 9.239, "beta": 106.58}, "sites": [["Cs", "2a", 0, 0, 0], ["Cs", "4g", 0, 0.3364, 0], ["Ce", "2d", 0, 0.5, 0.5], ["Y", "4h", 0, 0.167, 0.5], ["Te", "4i", 0.2218, 0, 0.6923], ["Te", "8j", 0.2358, 0.3289, 0.6938]], "relaxed_in": "r²SCAN+rVV10", "starting_structure": "a calculated one from the Alexandria database"}, "values": {"filled_shells": {"Cs 5p": {"electrons_per_atom": 6.0, "centre_eV": -9.26, "lower_mark_eV": -9.7, "upper_mark_eV": -9.1}, "Ce 5d": {"electrons_per_atom": 1.8, "centre_eV": null, "lower_mark_eV": null, "upper_mark_eV": -1.7}, "Ce 4f": {"electrons_per_atom": 1.2, "centre_eV": -0.14, "lower_mark_eV": -1.4, "upper_mark_eV": 0.0}, "Y 4d": {"electrons_per_atom": 1.8, "centre_eV": null, "lower_mark_eV": null, "upper_mark_eV": -1.7}, "Te 5s": {"electrons_per_atom": 1.7, "centre_eV": -10.7, "lower_mark_eV": -11.0, "upper_mark_eV": -9.8}, "Te 5p": {"electrons_per_atom": 4.8, "centre_eV": -2.15, "lower_mark_eV": -3.2, "upper_mark_eV": -1.3}}, "shares_within_0.3_eV_of_the_valence_band_top_percent": {"Ce 4f": 100}, "shares_within_0.3_eV_of_the_conduction_band_bottom_percent": {"Ce 4f": 78, "Y 4d": 10, "Ce 5d": 3, "Te 5p": 3, "the rest": 5}, "shares_of_the_highest_filled_state_percent": {"Ce 4f": 100}, "shares_of_the_lowest_empty_state_percent": {"Y 4d": 44, "Ce 5d": 26, "Te 5p": 4, "the rest": 25}, "other_spins_edge_below_the_valence_band_top_eV": 0.69, "other_spins_edge_above_the_conduction_band_bottom_eV": 0.05, "top_and_bottom_have_opposite_spins": false}, "ground_state": {"method": "r²SCAN+rVV10", "program": "our DFT code", "energy_above_hull_meV_per_atom": 3, "magnetic_order": "ferromagnetic", "kind_of_order_is_decided_in_this_method": false}, "notes_on_the_results": {"notes": ["Part of Ce 5d lies far down, among the s bands, which pull its lower mark down to −9.4 eV, and can pull its centre too, which comes out at −2.93 eV, so neither is given as a value.", "Part of Y 4d lies far down, among the s bands, which pull its lower mark down to −9.0 eV, and can pull its centre too, which comes out at −2.82 eV, so neither is given as a value.", "The highest energy at which Cs 5p holds most of the states is −8.87 eV, and the next band begins 5.10 eV above that.", "The remaining notes are on the crystal's structure and ground state.", "The magnetic order is undecided, since the lowest states are too close to rank with confidence. The spins lie 7.9 Å or more apart and hardly couple, so they would be paramagnetic at all but the lowest temperatures.", "Beside the open 4f shell of trivalent Ce, the gap in r²SCAN+rVV10 usually opens at the 4f levels, and one of this size was typically a third of HSE06's in our tests."]}, "run_times": {"this_property": ["Our DFT code, r²SCAN+rVV10 single point with density of states (12 atoms, 100 k-points, 567-point k-mesh for the density of states, spin-polarised): 4.3 min on 16 vCPUs (Intel Xeon)."]}}